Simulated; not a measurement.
{"formula": "CdZn2F6", "space_group": "C2/m", "property": "band gap", "method": {"name": "HSE06, without phonons or spin–orbit coupling, but for the values that name the coupling", "program": "dft"}, "notes": ["HSE06's band edges were sought on its k-mesh, at points where the ground state's bands lie at or near their edges, and where its own levels pointed to a narrower gap. So a place that symmetry doesn't fix is usually taken from those bands, and is only rough.", "Coordinates of k are in the reciprocal axes of the conventional cell."], "values": {"band_gap_eV": 5.51, "gap_type": "indirect", "valence_top_at": "near k = (0.29, 0.44, 0.21)", "conduction_bottom_at": "Γ", "least_direct_gap_eV": 6.01, "least_direct_gap_at": "Γ", "band_gap_with_spin_orbit_eV": 5.51}, "structure": {"cell": {"a": 10.231, "b": 3.825, "c": 6.979, "beta": 119.01}, "sites": [["Cd", "2a", 0, 0, 0], ["Zn", "4i", 0.1748, 0, 0.6106], ["F", "4i", 0.014, 0, 0.6938], ["F", "4i", 0.2872, 0, 0.4111], ["F", "4i", 0.3538, 0, 0.9029]], "relaxed_in": "r²SCAN", "starting_structure": "a calculated one from the Alexandria database"}, "ground_state": {"method": "r²SCAN", "program": "dft", "energy_above_hull_meV_per_atom": 39, "band_gap_eV": 3.78, "magnetic_order": "none"}, "notes_on_the_results": {"notes": ["Spin–orbit coupling doesn't change the gap in r²SCAN on this structure, and so is taken not to change HSE06's."], "on_the_method": {"known_error": "In our tests on ten ionic halides to which it gave 4 to 6 eV, HSE06 was 1.1 to 2.6 eV narrower than the measured band gap."}}, "run_times": {"this_property": ["HSE06 single point with band energies (9 atoms, 45 k-points, bands at 6 k-points): 8 s on 16 vCPUs (Intel Xeon).", "r²SCAN+SOC single point with band energies (9 atoms, 100 k-points, with a search for the band edges over many further k-points): 8 s on 16 vCPUs (Intel Xeon).", "Together these used 4.3 vCPU-minutes.", "Of these, the runs added for a study of the band edges with spin–orbit coupling (methods run: r²SCAN+SOC) used 2.1 vCPU-minutes.", "A calculation may also rest on runs that weren't added for it."]}}